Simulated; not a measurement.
{"formula": "CsRuF5", "space_group": "C2/c", "property": "band gap", "method": {"name": "HSE06, without phonons or spin–orbit coupling", "program": "dft", "known_error": "In our one test on a magnet of a 4d or 5d metal HSE06's gap was about 2 eV wider than the measured one, and in 44 magnetic insulators of 3d metals it missed by 0.7 eV on average."}, "notes": ["Whether the gap is direct is judged in the zone of the magnetic cell, which is twice as large as the crystal's primitive cell and folds its bands.", "Excitations within a partly filled d shell can absorb light far below this gap.", "The remaining notes are on the crystal's structure and ground state.", "r²SCAN can choose the wrong magnetic order, or give one to a crystal that really has none."], "caution": "The crystal's structure or ground state is in some doubt; see the notes after the results.", "structure": {"cell": {"a": 8.257, "b": 8.097, "c": 7.608, "beta": 93.7}, "sites": [["Cs", "4e", 0, 0.539, 0.25], ["Ru", "4a", 0, 0, 0], ["F", "4e", 0, -0.0774, 0.25], ["F", "8f", 0.0727, 0.2171, 0.0667], ["F", "8f", 0.2196, 0.061, 0.4945]], "relaxed_in": "r²SCAN", "starting_structure": "a calculated one from the Alexandria database"}, "values": {"band_gap_eV": 2.51, "gap_type": "direct", "least_direct_gap_eV": 2.51}, "ground_state": {"method": "r²SCAN", "program": "dft", "energy_above_hull_meV_per_atom": 40, "band_gap_eV": 0.72, "magnetic_order": "antiferromagnetic"}, "notes_on_the_results": {"notes": ["The remaining notes are on the crystal's structure and ground state.", "The crystal's relaxation moved far from the starting structure.", "The crystal lies 40 meV per atom above another structure of this formula, one built by analogy in space group P2_12_12_1.", "Against the structure on which the magnetic orders were first compared, the lowest one's relaxation shifts atoms by up to 0.11 Å.", "The ground state leaves out spin–orbit coupling, which is strong on Ru, and can change or remove the moments, and with them the order and any gap."]}, "run_times": {"this_property": ["HSE06 single point with band energies (28 atoms, 3×3×3 k-mesh, bands at 7 k-points, spin-polarised): 36 s on 32 vCPUs (AMD EPYC)."]}}